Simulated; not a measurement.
{"material": "amorphous Pb₄₅Nb₂₇Zr₂₀Bi₈ oxide", "nominal_atomic_percent": {"Bi": 3.02, "Nb": 10.21, "O": 62.19, "Pb": 17.01, "Zr": 7.56}, "how_its_cells_were_made": "The learned potential PET-MAD-S 1.6 cooled 6 melts of about 100 atoms (starting temperature 4000 to 4400 K) at 87 to 97 K/ps, with its pressure corrected to DFT's, to 45% of their starting temperature, and then to 300 K in a few ps. VASP, in r²SCAN+rVV10 without spin, then relaxed each glass's atoms and volume at 0 K. Springs kept the hot anions from pairing. So fast a quench leaves more disorder than a real glass has, and the composition may really crystallise or unmix.", "cell": "Number 1 of 6. One cell's values scatter about the glass's.", "atoms_in_the_cell": {"Bi": 3, "Nb": 11, "O": 63, "Pb": 17, "Zr": 7}, "structure": {"method": "A learned potential's quench, last relaxed in r²SCAN+rVV10 by our DFT code.", "cubic_cell_side_angstrom": 12.41, "positions_angstrom": {"Bi": [[0.99, 4.04, 1.09], [6.12, 5.15, 7.15], [3.32, 0.83, 9.4]], "Nb": [[4.37, 1.4, 0.0], [0.54, 9.53, 6.36], [8.85, 10.35, 11.15], [7.34, 3.05, 4.2], [6.51, 7.76, 9.85], [4.26, 6.03, 12.26], [3.6, 7.23, 5.19], [2.92, 8.07, 1.99], [9.79, 2.92, 1.35], [6.0, 10.68, 8.46], [12.28, 11.37, 3.87]], "O": [[11.38, 10.82, 2.23], [8.45, 12.11, 11.75], [8.07, 6.83, 10.11], [3.79, 12.28, 0.84], [7.72, 2.36, 2.41], [7.36, 9.27, 11.1], [5.05, 0.71, 10.6], [1.22, 12.17, 2.69], [10.38, 6.38, 7.87], [5.67, 4.75, 12.06], [9.77, 9.62, 0.18], [11.37, 3.19, 0.53], [3.23, 6.01, 10.74], [1.23, 11.17, 5.28], [7.59, 7.21, 1.75], [10.36, 3.25, 3.29], [12.39, 5.22, 2.54], [0.61, 5.26, 11.96], [7.03, 6.72, 6.13], [6.78, 8.48, 4.04], [2.28, 8.67, 4.99], [2.71, 6.74, 3.38], [5.65, 2.79, 4.73], [2.42, 11.68, 10.31], [8.14, 4.9, 7.63], [9.89, 10.19, 9.66], [6.31, 4.62, 2.62], [4.47, 11.78, 8.15], [8.42, 1.97, 5.23], [4.73, 8.42, 6.21], [6.41, 10.68, 6.57], [11.76, 9.58, 4.59], [8.46, 3.25, 12.39], [9.88, 1.03, 1.4], [9.09, 6.83, 4.1], [4.69, 2.66, 1.41], [2.64, 7.65, 0.18], [11.16, 0.24, 4.48], [7.05, 8.88, 8.27], [10.66, 5.19, 5.34], [6.46, 1.51, 0.1], [4.72, 7.21, 1.58], [5.01, 9.42, 9.56], [1.03, 8.62, 2.1], [10.71, 7.64, 2.12], [8.94, 8.5, 6.17], [5.49, 7.53, 11.49], [0.18, 7.71, 6.49], [5.66, 6.47, 8.74], [0.94, 6.69, 9.15], [11.68, 10.33, 7.39], [7.33, 11.56, 9.34], [12.02, 7.97, 11.74], [2.87, 6.1, 6.35], [5.08, 6.18, 4.44], [3.2, 5.05, 1.07], [2.07, 8.84, 10.35], [0.28, 10.64, 12.24], [9.24, 4.94, 1.82], [2.96, 2.07, 11.46], [7.87, 4.78, 4.77], [2.05, 9.75, 7.52], [3.7, 9.7, 2.35]], "Pb": [[3.05, 7.7, 8.58], [3.4, 11.86, 2.95], [3.63, 10.04, 11.39], [3.55, 10.61, 6.08], [0.41, 7.37, 3.94], [9.48, 10.47, 7.45], [12.28, 0.16, 0.8], [4.08, 4.27, 3.22], [9.34, 6.74, 0.41], [7.39, 1.25, 10.44], [0.49, 10.38, 9.95], [7.9, 0.12, 1.56], [9.41, 5.2, 9.47], [6.22, 8.8, 1.08], [9.43, 9.0, 3.55], [0.12, 5.69, 7.38], [10.6, 2.32, 5.31]], "Zr": [[1.2, 6.93, 11.09], [11.78, 9.15, 0.89], [7.02, 6.42, 3.58], [6.62, 3.5, 0.9], [9.18, 6.29, 6.24], [6.85, 8.76, 6.02], [10.53, 5.36, 3.32]]}}, "density": {"method": "The volume that VASP's r²SCAN+rVV10 gave after the learned potential's quench.", "known_error": "It was 4% from the measured density (root mean square) in 45 oxide glasses and dense films.", "caution": "Some of these results are doubtful; see the notes after them.", "g_per_cm3": 5.92, "notes_on_the_results": {"caution": ["In this cell, 11% of the volume lies over 2.2 Å from any atom, where another cell of this glass has 2%. Such holes can put the density, the conductivity and the dielectric constants far under a dense film's."]}}, "thermal_conductivity": {"method": "Calculated by the harmonic theory of Allen and Feldman, in r²SCAN+rVV10 without spin, by our plane-wave PAW DFT code. That relaxed the cell's atoms again at its volume, to 0.003 eV/Å, and found its force constants by perturbation theory, at 500 eV and Γ. They were interpolated to 4×4×4 wavevectors, with the long-ranged forces of the Born charges. A mode's diffusivity sums its couplings to the others by the heat flux, and we gave that sum's delta function a Gaussian's standard deviation of 0.87 meV, which is four spacings of the lower half of the modes. The modes have Bose–Einstein statistics, and the structure is frozen at every temperature. Anharmonicity, the long free paths of sound waves, any electrons' heat and a film's interfaces are left out.", "known_error": "It usually reads low, and it failed its check on films. For about 55 bulk oxide glasses at room temperature, it gave a median 0.8 of the measured value, and 0.65 to 1.1 for eight in ten. About a quarter of those were measured as diffusivities, which we multiplied by our own heat capacities. For 19 oxide and nitride films the median was 0.8 too, but that range was 0.5 to 1.6, and it predicted the changes between one laboratory's films no better than assuming none. In–Zn and In–Ga–Zn oxides read 0.45 to 0.75, and no oxide of Hf or Zr could be checked. Other temperatures are nearly unchecked, and the cold values can be much lower still, as Si₃N₄'s was at 100 K.", "cautions": ["Some of these results are doubtful; see the notes after them."], "at_300_k_w_per_m_k": 0.371, "along_x_y_and_z_at_300_k_w_per_m_k": [0.401, 0.309, 0.402], "by_temperature_w_per_m_k": {"100 K": 0.2, "150 K": 0.263, "200 K": 0.31, "250 K": 0.345, "300 K": 0.371, "400 K": 0.403, "500 K": 0.421, "600 K": 0.433}, "notes_on_the_results": {"cautions": ["In this cell, some interpolated modes away from Γ are imaginary, and are left out."]}}, "dielectric_response": {"method": "Perturbation theory in r²SCAN+rVV10 by our DFT code, on a shifted 2×2×2 mesh, with the ions' part from the harmonic modes at Γ. One soft mode can dominate that part in a cell.", "known_error": "These weren't themselves checked against measurements. In 356 oxide cells both constants were a median 2% above those of a method in VASP, whose static constant erred by about 25% against measured oxides. That one was 1.6 to 1.8 times too high for five of nine films with much La or Zr, and only 0.4 to 0.6 of the four highest measured constants, those of Nb₂O₅, SrTa₂O₆, LaLuO₃ and a bismuth borate.", "electronic_dielectric_constant": 4.02, "static_dielectric_constant": 18.5, "mean_born_charges_e": {"Bi": 3.44, "Nb": 5.05, "O": -2.38, "Pb": 2.9, "Zr": 4.93}}, "run_times": ["r²SCAN+rVV10 relaxation, perturbation theory with a field and Allen–Feldman sums in our DFT code (101 atoms): 863 s on 16 vCPUs (AMD EPYC)."]}